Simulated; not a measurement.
{"formula": "KCuF5", "space_group": "Immm", "property": "phonon spectrum", "method": {"name": "harmonic phonons by finite displacements in r²SCAN", "program": "Our DFT code for the forces and phonopy 4.13 for the dynamical matrices, with our own scripts for the force constants, their interpolation and the sums", "known_error": "In our tests of r²SCAN, 11 of 136 crystals with a measured structure had an imaginary mode, and in 7 crystals whose lowest mode was at 20i to 73i cm⁻¹, VASP's lay within 9 cm⁻¹ of it. Those tests had phonopy's usual interpolation, and not this one, which hasn't been tested against measurement. It's least sure for the softest sound waves, which it can make too stiff or too soft, above all in layers, chains or molecules."}, "notes": ["The force constants are from frozen waves at 6 distinct wavevectors, on a superlattice that is at least 7 Å across.", "Its magnetic state has less symmetry than its space group, as has any distortion that comes with it, which can split modes, and where it makes two kinds of one named point, the softer is listed.", "The LO–TO splitting is from Born charges and ε∞ found by perturbation theory in our DFT code with PBEsol+U, on the crystal as relaxed in PBEsol+U, with a U of 7 eV on Cu, so the longitudinal modes and the highest frequency are less sure than the rest.", "The optical frequencies at Γ are without the shift of the longitudinal modes.", "The zone's boundary is listed only where a wave doubles the cell.", "A negative frequency is an imaginary one.", "Wavevectors q are in the reciprocal axes of the conventional cell.", "The remaining notes are on the crystal's structure and ground state.", "r²SCAN can choose the wrong magnetic order, or give one to a crystal that really has none."], "caution": "Some of these results are doubtful; see the notes after them.", "structure": {"cell": {"a": 3.899, "b": 5.87, "c": 8.517}, "sites": [["K", "2a", 0, 0, 0], ["Cu", "2c", 0.5, 0.5, 0], ["F", "2d", 0.5, 0, 0.5], ["F", "8l", 0, 0.2156, 0.3567]], "relaxed_in": "r²SCAN", "starting_structure": "a calculated one from the Alexandria database"}, "values": {"has_imaginary_modes": true, "most_imaginary_frequency_cm-1": -26, "most_imaginary_at": "q = (0, 1/2, 1/2)", "highest_frequency_cm-1": 694, "optical_frequencies_at_gamma_cm-1": [48, 56, 123, 142, 189, 198, 206, 211, 223, 299, 301, 301, 328, 427, 512, 561, 663, 664], "highest_longitudinal_frequency_at_gamma_cm-1": 688, "frequencies_at_zone_boundary_cm-1": {"q = (0, 1/2, 1/2)": [-26, 53, 75, 80, 86, 104, 149, 174, 196, 207, 218, 223, 294, 298, 302, 338, 427, 510, 557, 664, 694], "q = (0, 0, 1)": [-23, 49, 54, 66, 87, 127, 142, 169, 178, 208, 221, 223, 292, 302, 307, 337, 428, 497, 553, 686, 690], "q = (1/2, 0, 1/2)": [-20, 46, 82, 86, 100, 106, 124, 149, 186, 219, 253, 262, 287, 298, 323, 328, 366, 505, 560, 673, 675], "q = (1/2, 1/2, 0)": [28, 50, 77, 87, 96, 102, 113, 152, 189, 220, 253, 268, 286, 297, 322, 329, 364, 508, 559, 670, 678]}, "dispersion_cm-1": {"(ζ, 0, 0)": {"ζ = 0": [0, 0, 0, 48, 56, 125, 141, 189, 198, 206, 211, 223, 299, 301, 313, 328, 464, 512, 561, 663, 664], "ζ = 1/4*": [26, 56, 58, 63, 80, 120, 132, 137, 147, 214, 239, 250, 290, 299, 325, 325, 442, 508, 566, 666, 667], "ζ = 1/2*": [-25, 54, 76, 82, 107, 110, 124, 148, 183, 218, 254, 263, 287, 299, 323, 328, 366, 505, 560, 673, 674], "ζ = 7/12*": [-32, 54, 68, 76, 108, 121, 125, 146, 168, 220, 251, 261, 287, 299, 325, 329, 381, 503, 557, 675, 676], "ζ = 3/4*": [-18, 48, 54, 66, 102, 115, 138, 141, 144, 222, 234, 247, 288, 301, 324, 331, 434, 499, 555, 679, 679], "ζ = 1": [-23, 49, 54, 66, 87, 127, 142, 169, 178, 208, 221, 223, 292, 302, 307, 337, 428, 497, 553, 686, 690]}, "(0, ζ, 0)": {"ζ = 0": [0, 0, 0, 48, 56, 123, 170, 189, 198, 206, 211, 224, 299, 301, 301, 329, 427, 512, 561, 664, 688], "ζ = 1/4*": [-27, 38, 43, 51, 79, 117, 163, 185, 197, 206, 214, 223, 297, 300, 301, 332, 426, 511, 560, 665, 689], "ζ = 5/12*": [-31, 54, 62, 72, 89, 108, 154, 180, 194, 206, 217, 223, 295, 299, 302, 336, 426, 509, 558, 669, 690], "ζ = 1/2*": [-28, 59, 72, 75, 90, 105, 150, 178, 192, 206, 219, 223, 294, 299, 302, 338, 427, 507, 557, 672, 690], "ζ = 3/4*": [24, 48, 66, 73, 87, 115, 144, 172, 184, 207, 222, 222, 292, 302, 303, 339, 427, 500, 554, 684, 688], "ζ = 1": [-23, 49, 54, 66, 87, 127, 142, 169, 178, 208, 221, 223, 292, 302, 307, 337, 428, 497, 553, 686, 690]}, "(0, 0, ζ)": {"ζ = 0": [0, 0, 0, 56, 76, 123, 141, 189, 198, 206, 211, 223, 299, 301, 301, 328, 427, 512, 561, 663, 679], "ζ = 1/4*": [-16, 18, 26, 58, 76, 123, 142, 186, 194, 206, 214, 223, 296, 301, 304, 329, 426, 510, 560, 666, 680], "ζ = 1/2*": [-24, 39, 44, 59, 77, 124, 143, 180, 186, 207, 219, 222, 293, 302, 306, 333, 427, 504, 557, 675, 684], "ζ = 2/3*": [-25, 49, 53, 58, 81, 125, 143, 175, 182, 207, 221, 222, 293, 302, 306, 335, 427, 500, 555, 681, 687], "ζ = 3/4*": [-25, 50, 57, 58, 83, 126, 142, 172, 180, 207, 222, 222, 292, 302, 307, 336, 427, 499, 554, 683, 688], "ζ = 1": [-23, 49, 54, 66, 87, 127, 142, 169, 178, 208, 221, 223, 292, 302, 307, 337, 428, 497, 553, 686, 690]}}, "density_of_states": {"bin_width_cm-1": 40, "percent_of_modes": [2, 13, 9, 11, 4, 9, 5, 11, 8, 1, 2, 1, 5, 3, 2, 0, 8, 2], "percent_imaginary": 3.5}, "mean_frequency_cm-1": null, "zero_point_energy_meV_per_atom": null, "vibrational_entropy_J_per_K_mol_atoms": null, "isochoric_heat_capacity_J_per_K_mol_atoms": null}, "ground_state": {"method": "r²SCAN", "program": "our DFT code", "energy_above_hull_meV_per_atom": 20, "magnetic_order": "antiferromagnetic"}, "notes_on_the_results": {"notes": ["For the interpolation, each force constant, apart from the dipoles' part, which is summed by Ewald's method, is shared among its pair's periodic images, with weights that fall as the seventh power of their distance, and the shares are then adjusted to meet Born and Huang's conditions of rotational invariance and zero stress. That leaves the modes at the superlattice's own wavevectors as they were calculated.", "There are imaginary modes at 3 of the 6 wavevectors that were calculated. The lowest calculated mode is 26i cm⁻¹ at q = (0, 1/2, 1/2). It has 51% of its kinetic energy on F and 49% on K. K moves furthest. So the crystal would distort at 0 K, unless zero-point motion prevents it. Heat can make such a structure stable, which harmonic phonons can't show. The interpolation between the waves goes down to 40i cm⁻¹, which may be its own error.", "The sums over the modes don't count as values, since they need every mode to be real. With every imaginary mode, which is 3.5% of all, taken as a real one of the same size, the sums over the zone give a mean frequency of 268 cm⁻¹, a zero-point energy of 49.9 meV per atom, and at 298 K an entropy of 29.2 and a heat capacity of 20.9 J/(K·mol of atoms). The lowest gap in the spectrum runs from 198 to 206 cm⁻¹.", "The forces are those of its calculated antiferromagnetic order at 0 K.", "The dispersion's lines are in the reciprocal axes of the conventional cell, and run from Γ up to the wave that doubles the primitive cell. A point with * is interpolated, which is least sure for the lowest branches, and can make a real mode imaginary, or an imaginary one real. At ζ = 0 the longitudinal modes have their shift for that direction. On a superlattice under 10 Å across, a low mode with * can be off by half or more, as one was in our test of HfVGe. A mode with * that lies below the lowest calculated one may be the interpolation's own error. The moments make some equivalent directions unlike. Each line is only one of those, and its indices don't say which. Here the interpolation may well make the lowest modes too soft.", "The remaining notes are on the crystal's structure and ground state.", "Without a U, the gap in r²SCAN of a compound with moments on an open d shell can be several times too narrow."]}, "run_times": {"this_property": ["Our DFT code, r²SCAN single point, 66 runs (spin-polarised): from 13 s (14 atoms, 288 k-points) to 1.9 min (28 atoms, 144 k-points) on 16 vCPUs, summing to 49 min.", "Our DFT code, PBEsol+U single point, 8 runs (14 atoms, spin-polarised): from 7 s (30 k-points, light settings) to 17 s (48 k-points) on 4 vCPUs (Intel Xeon), summing to 98 s.", "Our DFT code, PBEsol+U single point (14 atoms, 240 k-points, spin-polarised): 9 s on 16 vCPUs (AMD EPYC).", "Our DFT code, PBEsol+U search for the lowest filling of the orbitals, 2 runs (14 atoms, 18 k-points, spin-polarised, light settings): 9 s each on 4 vCPUs (Intel Xeon).", "Our DFT code, PBEsol+U relaxation, 2 runs (14 atoms, spin-polarised): 8 s (96 k-points, 8 steps) and 14 s (245 k-points, 2 steps) on 16 vCPUs (AMD EPYC).", "Our DFT code, PBEsol+U single point with band energies, 3 runs (14 atoms, 245 k-points, spin-polarised): from 8 s (bands at 55 k-points) to 25 s (bands at 176 k-points) on 16 vCPUs, summing to 54 s.", "Our DFT code, PBEsol+U DFPT permittivity and Born charges with their ground state (14 atoms, 245 k-points, 1,440-point k-mesh for the field's response in a reduced basis, spin-polarised): 7.8 min on 32 vCPUs (Intel Xeon).", "phonopy, phonon spectrum and thermal properties from given force constants (7 atoms): 3 s on 4 vCPUs (AMD EPYC).", "phonopy, phonon spectrum and thermal properties from given force constants (7 atoms): 39 s on 1 vCPU (Intel Xeon).", "phonopy, phonon density of states from given force constants (7 atoms): 15 s on 1 vCPU (Intel Xeon).", "phonopy, phonon dispersion from given force constants (7 atoms): 1 s on 1 vCPU (Intel Xeon).", "Together these used 18 vCPU-hours."]}}